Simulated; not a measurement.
{"formula": "BiIrO4", "space_group": "P2_1/c", "property": "phonon spectrum", "method": {"name": "harmonic phonons by finite displacements in r²SCAN", "program": "Our DFT code for the forces and phonopy 4.13 for the interpolation, with our own scripts for the force constants and sums", "known_error": "In our tests of r²SCAN, 11 of 136 crystals with a measured structure had an imaginary mode, and in 7 crystals whose lowest mode was at 20i to 73i cm⁻¹, VASP's lay within 9 cm⁻¹ of it."}, "notes": ["The electrons are smeared by 0.15 eV, which weakens any anomaly that comes from the Fermi surface.", "The zone's boundary is listed only where a wave doubles the cell.", "r²SCAN can invent an imaginary mode in a magnetic metal: in our test it gave a stable ferromagnet (hcp Co) a large one, in two programs.", "The k-points can move a metal's low modes far: in our tests a denser mesh raised one by half in one metal, and made a large imaginary one real in another.", "The spectrum is that of this magnetic state, and weak moments that the real metal lacks could hide an instability.", "A negative frequency is an imaginary one.", "Wavevectors q are in the reciprocal axes of the conventional cell.", "The vibrations are calculated without spin–orbit coupling, which can shift them with such heavy atoms.", "The remaining notes are on the crystal's structure and ground state.", "Without a U, r²SCAN can turn an insulating oxide or halide with moments into a metal.", "The magnetic orders were compared without spin–orbit coupling, which is strong on Ir, and can change which is lowest.", "r²SCAN can give a metal moments that are too large, or that the real one lacks, and can choose the wrong order."], "caution": "Some of these results are doubtful; see the notes after them.", "values": {"has_imaginary_modes": null, "highest_frequency_cm-1": 676, "optical_frequencies_at_gamma_cm-1": [58, 63, 65, 85, 88, 90, 93, 98, 101, 108, 112, 121, 131, 134, 141, 152, 156, 164, 172, 180, 188, 202, 208, 221, 225, 242, 257, 260, 267, 269, 272, 280, 284, 298, 304, 322, 329, 376, 378, 386, 388, 391, 397, 402, 419, 426, 437, 440, 445, 445, 458, 458, 487, 507, 508, 516, 539, 547, 569, 603, 605, 612, 615, 619, 628, 631, 643, 672, 674], "frequencies_at_zone_boundary_cm-1": {"q = (1/2, 0, 0)": [-8, 44, 45, 55, 71, 72, 79, 86, 86, 96, 101, 109, 112, 115, 119, 129, 135, 147, 149, 161, 163, 172, 182, 191, 207, 212, 217, 226, 238, 239, 253, 263, 265, 270, 276, 292, 298, 312, 320, 323, 364, 368, 384, 384, 391, 405, 416, 417, 422, 429, 437, 441, 454, 454, 476, 505, 506, 515, 529, 532, 551, 560, 597, 610, 611, 616, 626, 627, 628, 636, 673, 676], "q = (0, 0, 1/2)": [40, 40, 58, 58, 72, 72, 86, 86, 89, 89, 103, 103, 117, 117, 131, 131, 140, 140, 146, 146, 156, 156, 185, 185, 203, 203, 224, 224, 247, 247, 262, 262, 266, 266, 292, 292, 301, 301, 328, 328, 379, 379, 391, 391, 407, 407, 412, 412, 415, 415, 421, 421, 443, 443, 470, 470, 506, 506, 525, 525, 577, 577, 591, 591, 623, 623, 631, 631, 642, 642, 646, 646], "q = (0, 1/2, 0)": [53, 53, 58, 58, 72, 72, 85, 85, 90, 90, 96, 96, 106, 106, 128, 128, 147, 147, 154, 154, 170, 170, 182, 182, 185, 185, 210, 210, 236, 236, 266, 266, 273, 273, 289, 289, 311, 311, 328, 328, 367, 367, 391, 391, 396, 396, 403, 403, 427, 427, 441, 441, 458, 458, 485, 485, 515, 515, 529, 529, 547, 547, 596, 596, 608, 608, 628, 628, 634, 634, 667, 667], "q = (1/2, 0, 1/2)": [53, 53, 65, 65, 71, 71, 80, 80, 98, 98, 105, 105, 116, 116, 137, 137, 145, 145, 150, 150, 153, 153, 175, 175, 208, 208, 218, 218, 240, 240, 252, 252, 270, 270, 292, 292, 306, 306, 327, 327, 361, 361, 393, 393, 406, 406, 410, 410, 419, 419, 420, 420, 456, 456, 472, 472, 513, 513, 525, 525, 577, 577, 596, 596, 617, 617, 630, 630, 642, 642, 647, 647], "q = (0, 1/2, 1/2)": [57, 57, 58, 58, 80, 80, 91, 91, 92, 92, 94, 94, 125, 125, 125, 125, 154, 154, 157, 157, 170, 170, 171, 171, 184, 184, 209, 209, 250, 250, 264, 264, 275, 275, 282, 282, 308, 308, 328, 328, 381, 381, 381, 381, 397, 397, 404, 404, 422, 422, 428, 428, 466, 466, 466, 466, 520, 520, 530, 530, 575, 575, 579, 579, 615, 615, 619, 619, 643, 643, 648, 648], "q = (1/2, 1/2, 1/2)": [58, 58, 63, 63, 80, 80, 92, 92, 105, 105, 106, 106, 120, 120, 127, 127, 149, 149, 156, 156, 167, 167, 174, 174, 195, 195, 200, 200, 244, 244, 260, 260, 281, 281, 286, 286, 310, 310, 320, 320, 367, 367, 381, 381, 400, 400, 407, 407, 428, 428, 430, 430, 462, 462, 480, 480, 525, 525, 536, 536, 577, 577, 589, 589, 615, 615, 616, 616, 645, 645, 648, 648], "q = (1/2, 1/2, 0)": [58, 58, 68, 68, 74, 74, 89, 89, 94, 94, 99, 99, 110, 110, 129, 129, 141, 141, 156, 156, 173, 173, 184, 184, 187, 187, 205, 205, 230, 230, 267, 267, 270, 270, 285, 285, 317, 317, 326, 326, 362, 362, 379, 379, 392, 392, 400, 400, 443, 443, 450, 450, 468, 468, 481, 481, 519, 519, 541, 541, 546, 546, 603, 603, 612, 612, 625, 625, 631, 631, 668, 668]}, "dispersion_cm-1": {"(ζ, 0, 0)": {"ζ = 0": [0, 0, 0, 58, 63, 65, 85, 88, 90, 93, 98, 101, 108, 112, 121, 131, 134, 141, 152, 156, 164, 171, 180, 188, 202, 208, 221, 225, 242, 257, 260, 267, 269, 272, 280, 284, 298, 304, 322, 329, 376, 378, 386, 388, 391, 397, 402, 419, 426, 437, 440, 445, 445, 458, 458, 487, 507, 508, 516, 539, 547, 569, 603, 605, 612, 615, 619, 627, 631, 643, 672, 674], "ζ = 1/4*": [-6, 22, 46, 57, 61, 69, 81, 88, 89, 97, 98, 99, 110, 114, 125, 126, 138, 145, 149, 155, 160, 175, 181, 189, 206, 208, 223, 223, 239, 250, 256, 265, 269, 271, 277, 285, 301, 306, 322, 324, 370, 372, 382, 386, 397, 398, 410, 417, 428, 431, 436, 443, 447, 456, 468, 499, 505, 513, 519, 539, 548, 565, 596, 609, 614, 618, 619, 627, 628, 641, 672, 676], "ζ = 1/2": [-8, 44, 45, 55, 71, 72, 79, 86, 86, 96, 101, 109, 112, 115, 119, 129, 135, 147, 149, 161, 163, 172, 182, 191, 207, 212, 217, 226, 238, 239, 253, 263, 265, 270, 276, 292, 298, 312, 320, 323, 364, 368, 384, 384, 391, 405, 416, 417, 422, 429, 437, 441, 454, 454, 476, 505, 506, 515, 529, 532, 551, 560, 597, 610, 611, 616, 626, 627, 628, 636, 673, 676]}, "(0, ζ, 0)": {"ζ = 0": [0, 0, 0, 58, 63, 65, 85, 88, 90, 93, 98, 101, 108, 112, 121, 131, 134, 141, 152, 156, 164, 171, 180, 188, 202, 208, 221, 225, 242, 257, 260, 267, 269, 272, 280, 284, 298, 304, 322, 329, 376, 378, 386, 388, 391, 397, 402, 419, 426, 437, 440, 445, 445, 458, 458, 487, 507, 508, 516, 539, 547, 569, 603, 605, 612, 615, 619, 627, 631, 643, 672, 674], "ζ = 1/4*": [28, 41, 57, 59, 62, 76, 76, 83, 87, 92, 100, 104, 112, 116, 119, 126, 129, 141, 153, 163, 167, 176, 182, 188, 196, 198, 214, 216, 240, 241, 266, 267, 272, 279, 282, 291, 299, 301, 325, 336, 367, 368, 383, 387, 393, 396, 407, 411, 429, 431, 437, 442, 448, 472, 474, 477, 507, 514, 521, 537, 546, 561, 600, 601, 609, 617, 624, 625, 631, 639, 668, 672], "ζ = 1/2": [53, 53, 58, 58, 72, 72, 85, 85, 90, 90, 96, 96, 106, 106, 128, 128, 147, 147, 154, 154, 170, 170, 182, 182, 185, 185, 210, 210, 236, 236, 266, 266, 273, 273, 289, 289, 311, 311, 328, 328, 367, 367, 391, 391, 396, 396, 403, 403, 427, 427, 441, 441, 458, 458, 485, 485, 515, 515, 529, 529, 547, 547, 596, 596, 608, 608, 628, 628, 634, 634, 667, 667]}, "(0, 0, ζ)": {"ζ = 0": [0, 0, 0, 58, 63, 65, 85, 88, 90, 93, 98, 101, 108, 112, 121, 131, 134, 141, 152, 156, 164, 171, 180, 188, 202, 208, 221, 225, 242, 257, 260, 267, 269, 272, 280, 284, 298, 304, 322, 329, 376, 378, 386, 388, 391, 397, 402, 419, 426, 437, 440, 445, 445, 458, 458, 487, 507, 508, 516, 539, 547, 569, 603, 605, 612, 615, 619, 627, 631, 643, 672, 674], "ζ = 1/4*": [20, 31, 54, 56, 67, 67, 82, 86, 88, 92, 94, 104, 117, 120, 122, 127, 133, 140, 151, 152, 161, 168, 181, 186, 202, 204, 222, 226, 242, 258, 260, 264, 265, 272, 286, 288, 301, 303, 321, 337, 368, 383, 386, 390, 392, 399, 406, 415, 422, 432, 435, 436, 440, 453, 461, 481, 506, 507, 520, 532, 557, 580, 595, 598, 620, 621, 623, 628, 634, 639, 660, 667], "ζ = 1/2": [40, 40, 58, 58, 72, 72, 86, 86, 89, 89, 103, 103, 117, 117, 131, 131, 140, 140, 146, 146, 156, 156, 185, 185, 203, 203, 224, 224, 247, 247, 262, 262, 266, 266, 292, 292, 301, 301, 328, 328, 379, 379, 391, 391, 407, 407, 412, 412, 415, 415, 421, 421, 443, 443, 470, 470, 506, 506, 525, 525, 577, 577, 591, 591, 623, 623, 631, 631, 642, 642, 646, 646]}}, "density_of_states": {"bin_width_cm-1": 40, "percent_of_modes": [1, 8, 11, 8, 7, 6, 7, 6, 3, 7, 8, 5, 3, 4, 4, 9, 3], "percent_imaginary": "<0.1"}, "mean_frequency_cm-1": null, "zero_point_energy_meV_per_atom": null, "vibrational_entropy_J_per_K_mol_atoms": null, "isochoric_heat_capacity_J_per_K_mol_atoms": null}, "structure": {"cell": {"a": 7.541, "b": 5.465, "c": 7.455, "beta": 99.46}, "sites": [["Bi", "4e", 0.1668, 0.2228, 0.3864], ["Ir", "4e", 0.3383, 0.7321, 0.2013], ["O", "4e", 0.1145, 0.5384, 0.1836], ["O", "4e", 0.1897, 0.0113, 0.1268], ["O", "4e", 0.3381, 0.633, 0.9483], ["O", "4e", 0.4367, 0.092, 0.7993]], "relaxed_in": "r²SCAN", "starting_structure": "a calculated one from the Alexandria database"}, "ground_state": {"method": "r²SCAN", "program": "our DFT code", "energy_above_hull_meV_per_atom": 28, "magnetic_order": "antiferromagnetic", "kind_of_order_is_decided_in_this_method": false}, "notes_on_the_results": {"notes": ["The force constants are from frozen waves at 8 distinct wavevectors, on a superlattice that is at least 10 Å across. The softest waves were calculated again with more k-points. One more wave was calculated, where the interpolation was imaginary.", "It isn't settled whether any mode is imaginary. The lowest calculated mode is 8i cm⁻¹ at q = (1/2, 0, 0). That mode's stiffness is within the calculation's noise of zero. It has 43% of its kinetic energy on Bi, 41% on Ir and 16% on O, and moves the atoms mostly along b. O moves furthest.", "The sums over the modes don't count as values, since they need every mode to be real, which is in doubt. With every imaginary mode taken as a real one of the same size, the sums over the zone give a mean frequency of 321 cm⁻¹, a zero-point energy of 59.7 meV per atom, and at 298 K an entropy of 22.7 and a heat capacity of 19.8 J/(K·mol of atoms). The lowest gap in the spectrum runs from 339 to 353 cm⁻¹.", "It's calculated as a metal, without LO–TO splitting, so if the real crystal has a gap, the top of each band of modes may be too low.", "The forces are those of its calculated antiferromagnetic order at 0 K.", "The dispersion's lines are in the reciprocal axes of the conventional cell, and run from Γ up to the wave that doubles the primitive cell. A point with * is interpolated, which is least sure for the lowest branches, and can make a real mode imaginary. Here the interpolation may well make the lowest modes too soft.", "The remaining notes are on the crystal's structure and ground state.", "The magnetic order is undecided, since the lowest states are too close to rank with confidence.", "Spin–orbit coupling takes the ground state's largest spin moment from 0.40 to 0.19 μB."]}, "run_times": {"this_property": ["Our DFT code, r²SCAN single point, 221 runs (spin-polarised): from 58 s (24 atoms, 128 k-points) to 13 min (48 atoms, 192 k-points) on 16 vCPUs, summing to 17 h.", "phonopy, phonon spectrum and thermal properties from given force constants (24 atoms): 3 s on 4 vCPUs (Intel Xeon).", "phonopy, phonon density of states from given force constants (24 atoms): 2 s on 4 vCPUs (Intel Xeon).", "phonopy, phonon dispersion from given force constants (24 atoms): 2 s on 4 vCPUs (Intel Xeon).", "Together these used 275 vCPU-hours."]}}